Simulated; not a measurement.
{"formula": "FeRh6Pd", "space_group": "P4/mmm", "property": "altermagnetism and spin splitting", "method": {"name": "r²SCAN", "program": "dft", "known_error": "Its classing of a given order agreed with a second analysis for all 137 antiferromagnets in our tests, so it is as sure as the calculated order and structure."}, "notes": ["The remaining notes are on the crystal's structure and ground state.", "r²SCAN puts the magnetic metals Cr, Fe and Co too low in energy beside many of their compounds, so one that has been made can seem unstable, most of all where that element is among its competing phases.", "r²SCAN can give a metal moments that are too large, or that the real one lacks, and can choose the wrong order."], "structure": {"cell": {"a": 3.8, "c": 7.622}, "sites": [["Fe", "1a", 0, 0, 0], ["Rh", "1c", 0.5, 0.5, 0], ["Rh", "1d", 0.5, 0.5, 0.5], ["Rh", "4i", 0, 0.5, 0.2435], ["Pd", "1b", 0, 0, 0.5]], "relaxed_in": "r²SCAN", "starting_structure": "a calculated one from the Alexandria database"}, "values": {"is_altermagnet": false, "largest_spin_moment_within_a_sphere_μB": 3.38}, "ground_state": {"method": "r²SCAN", "program": "dft", "energy_above_hull_meV_per_atom": 63, "magnetic_order": "antiferromagnetic"}, "notes_on_the_results": {"notes": ["In the calculated order, spins are parallel out to 7.60 Å, and opposed in all of the Fe–Fe pairs at 7.62 Å and in none at 8.50 Å. The real crystal's pattern can be another.", "It isn't an altermagnet, since a translation takes one spin's atoms to the other's, which makes the two spins' bands the same at every k-point. None of the orders that were searched is one."]}}